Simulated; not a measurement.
{"reaction": "GaI3 + H2S → GaI2(SH) + HI", "what": "Exchange of I in gallium triiodide with H2S, in the gas", "ligands": {"SH": "sulfanyl"}, "about": "Each species is calculated as one uncharged molecule in vacuum, in its lowest form found, whatever its form in a real solid, liquid or vapour. Molecules are chosen to fill series, and some have never been made.", "series": ["Exchange of I in MI3 with H2S, in the gas", "Exchange of X in GaX3 with H2S, in the gas", "Exchange of I in GaI3 with a co-reactant, in the gas"], "method": {"program": "Our DFT code, in Gaussian basis sets, with all electrons and scalar relativity (X2C).", "structures": "Shapes, conformers and spins were searched with the learned potential OrbMol-v2. The lowest few of each spin were then relaxed in PBE0-D3(BJ), which also gave the harmonic vibrations. That used x2c-TZVPPall on C and H, and the energies' basis on other atoms.", "energies": "Single points on those structures, each with a search for lower electronic states, in x2c-TZVPPall (quadruple zeta from K on) with added diffuse functions, and with no counterpoise correction. Open shells are unrestricted, and so is a singlet where that lowers it. Each species has the spin that is lowest in ωB97M-V, which is the main method. ωB97M(2) is a double hybrid.", "CCSD(T)": "On restricted Hartree–Fock orbitals, in x2c-TZVPPall, plus MP2's change on going to x2c-QZVPPall with added diffuse functions. Hf to Hg instead have cc-pwCVTZ-PP and cc-pwCVQZ-PP, with core potentials. The valence is correlated, with any shells just under it, and the rest is frozen. It isn't extrapolated to a complete basis.", "ωB97M-V in PySCF": "A repeat in a second code, PySCF, on the same structures, in def2-TZVPPD, which has core potentials beyond Kr and otherwise no relativity.", "thermal_terms": "An ideal gas at 1 bar, of rigid rotors with PBE0-D3(BJ)'s unscaled harmonic vibrations. The entropy of modes under about 100 cm⁻¹ is damped by Grimme's formula. Only one conformer counts, so entropies and free energies of floppy molecules are rough. All the methods share these terms, and the spin–orbit shift.", "charges_and_bond_orders": "Intrinsic charges and spin populations come from our DFT code's own form of intrinsic atomic orbitals, and bond orders are Wiberg–Mayer indices in similar orbitals.", "spin_orbit_coupling": "Its shift is that of self-consistent two-component PBE0, in a triple-zeta basis with spin–orbit core potentials on heavy atoms. A light degenerate radical has its first-order lowering instead, and a free F, Cl or Br atom has its hydride's shift plus that lowering (an atom's from our DFT code's built-in PBE atom)."}, "check_against_measurements": "This reaction counts as unchecked, as the check had too few cases like it. On 30 measured exchange enthalpies (nearly all the mean, per ligand, of replacing all of a centre's halides, methyls or hydrides with HF or water), ωB97M-V is off by a mean of 5 kJ/mol (11%), and passes the marks that were set beforehand.", "check_of_the_search": "Of 139 random reactions that were searched again, with 2.5 times the effort and other random starts, 0 of 263 species and 2 of 32 saddles came out over 4 kJ/mol lower. The largest fall in a barrier was 41 kJ/mol (13%). The reaction enthalpies moved by a mean of 0.1 kJ/mol (0.04%). That leaves out 1 whose repeat hadn't ended.", "products_less_reactants": {"enthalpy_at_298_K_kJ_per_mol": {"ωB97M-V": 33.8, "PBE0-D3(BJ)": 35.2, "r²SCAN-D4": 33.0, "ωB97M(2)": 36.4, "CCSD(T)": 34.9, "ωB97M-V in PySCF": 35.1}, "agreement": "The 6 values agree on its sign. They span 3 kJ/mol, or 10% of ωB97M-V's.", "its_parts_kJ_per_mol": {"ωB97M-V electronic energy": 35.3, "spin–orbit shift": 1.6, "PBE0-D3(BJ) zero-point energy": -2.5, "heating to 298 K": -0.6}, "PBE0-D3(BJ)_entropy_at_298_K_J_per_mol_K": 9, "ωB97M-V_Gibbs_energy_at_1_bar_kJ_per_mol": {"298 K": 31, "500 K": 29, "700 K": 25}, "D3(BJ)_dispersion's_part_of_PBE0's_value_kJ_per_mol": 0.4}, "barrier": {"path": "One step, in the reactant's spin, in which one molecule of the co-reactant binds to the centre, and passes a hydrogen to the leaving ligand's donor atom. No other mechanism was searched, and one may be faster. Any complex of the two reactants isn't calculated here. Where a Lewis acid meets a base such as NH3 or H2O, the barrier from their complex can be higher by 100 kJ/mol or more.", "search": "It's the lowest found in 16 tries with the learned potential OrbMol-v2, refined in PBE0-D3(BJ). It was followed downhill to both sides in PBE0-D3(BJ) too.", "check_against_measurements": "This kind of step is unchecked, as the check had no such case. A check on 9 measured activation energies (of β-hydride elimination from alkyls of B, Al and Ga, and of the decay of SiH4, Si2H6 and GeH4) missed its marks, as only 5 gave a saddle in PBE0. With ωB97M-V added for such saddles, 9 of the same cases give one, and ωB97M-V is off by a mean of 10 kJ/mol (6.3%), and most on Si2H6, whose saddle lies under its products. Its changes between like molecules are 83% off, and too few are clear for a verdict.", "from_the_separate_reactants_to_the_saddle_without_tunnelling": {"enthalpy_at_298_K_kJ_per_mol": {"ωB97M-V": 38.6, "PBE0-D3(BJ)": 20.2, "r²SCAN-D4": 19.8, "ωB97M(2)": 40.6, "CCSD(T)": 37.3, "ωB97M-V in PySCF": 36.8}, "agreement": "The 6 values agree on its sign. They span 21 kJ/mol, or 54% of ωB97M-V's.", "its_parts_kJ_per_mol": {"ωB97M-V electronic energy": 42.8, "spin–orbit shift": 1.5, "PBE0-D3(BJ) zero-point energy": -2.1, "heating to 298 K": -3.6}, "PBE0-D3(BJ)_entropy_at_298_K_J_per_mol_K": -143, "ωB97M-V_Gibbs_energy_at_1_bar_kJ_per_mol": {"298 K": 81, "500 K": 111, "700 K": 141}, "D3(BJ)_dispersion's_part_of_PBE0's_value_kJ_per_mol": -14.5}, "saddle_in_PBE0-D3(BJ)": {"imaginary_wavenumber_cm⁻¹": 180, "breaking": [{"bond": "S–H", "length_Å": 1.975, "order": 0.23}, {"bond": "Ga–I", "length_Å": 2.945, "order": 0.4}], "forming": [{"bond": "I–H", "length_Å": 1.731, "order": 0.72}, {"bond": "Ga–S", "length_Å": 2.275, "order": 0.8}], "moving_hydrogen's_intrinsic_charge_e": 0.1, "centre's_intrinsic_charge_e": 0.29, "atoms_Å": "Ga 0.000 0.000 0.000; I -1.523 -1.888 -0.485; I 1.825 -1.049 2.060; I 1.475 0.985 -1.730; S -0.720 1.400 1.642; H 0.679 0.211 2.369; H 0.207 2.329 1.350"}}, "rates": {"method": "Transition-state theory for this one path, with no tunnelling or recrossing, for a free precursor molecule in 100 Pa of the co-reactant. It's capped where the step or its reverse would outrun the collisions of hard spheres 5 Å across. Where the two bind by over about 90 kJ/mol, most of the precursor can be held as their complex, and reacts more slowly than this. It's the forward rate alone, in the high-pressure limit, so a small molecule at a reactor's pressure can be far slower, and a surface far faster. The rates aren't checked against measurements, and an error of 10 kJ/mol changes one 8-fold at 300 °C. The methods share their entropies, whose error can be tenfold too, and isn't in the spread.", "200 °C": {"log10_of_the_rate_per_s": {"ωB97M-V": -1.8, "PBE0-D3(BJ)": 0.2, "r²SCAN-D4": 0.2, "ωB97M(2)": -2.1, "CCSD(T)": -1.7}, "spread_across_methods_in_powers_of_ten": 2.3, "in_ωB97M-V": {"set_by": "the saddle", "ΔH_kJ_per_mol": 40, "log10_of_the_prefactor_of_exp(−ΔH/RT)_per_s": 2.5}}, "300 °C": {"log10_of_the_rate_per_s": {"ωB97M-V": -1.0, "PBE0-D3(BJ)": 0.6, "r²SCAN-D4": 0.7, "ωB97M(2)": -1.2, "CCSD(T)": -0.9}, "spread_across_methods_in_powers_of_ten": 1.9, "in_ωB97M-V": {"set_by": "the saddle", "ΔH_kJ_per_mol": 41, "log10_of_the_prefactor_of_exp(−ΔH/RT)_per_s": 2.7}}, "400 °C": {"log10_of_the_rate_per_s": {"ωB97M-V": -0.5, "PBE0-D3(BJ)": 1.0, "r²SCAN-D4": 1.0, "ωB97M(2)": -0.6, "CCSD(T)": -0.4}, "spread_across_methods_in_powers_of_ten": 1.6, "in_ωB97M-V": {"set_by": "the saddle", "ΔH_kJ_per_mol": 42, "log10_of_the_prefactor_of_exp(−ΔH/RT)_per_s": 2.8}}}, "species": [{"species": "GaI3", "name": "gallium triiodide", "formula": "GaI3", "spin": "singlet", "starts_relaxed": {"by the learned potential": 16, "by DFT, until clearly higher": 3}, "in_PBE0-D3(BJ)": {"bonds_to_the_centre": [{"ligand": "I", "count": 3, "distances_Å": {"Ga–I": 2.462}, "bond_order": 1.11, "relaxed_force_constant_N_per_m": 173, "ligand's_intrinsic_charge_e": -0.09}], "angles_degrees": {"I–Ga–I": [120]}, "centre's_charge_e": {"intrinsic": 0.28, "Bader": 1.08}, "dipole_moment_D": 0.0, "highest_filled_level_eV": -7.79, "orbital_gap_eV": 5.17, "zero_point_energy_kJ_per_mol": 5.7, "entropy_at_298_K_J_per_mol_K": 375, "strongest_harmonic_infrared_bands_[cm⁻¹,km/mol]": [[287, 110]], "atoms_Å": "Ga 0.000 0.000 0.000; I -2.342 -0.759 -0.041; I 1.279 -0.065 2.103; I 1.063 0.825 -2.063"}}, {"species": "H2S", "name": "hydrogen sulfide", "formula": "H2S", "smiles": "S", "spin": "singlet"}, {"species": "GaI2(SH)", "name": "diiodo(sulfanyl)gallium", "formula": "HGaI2S", "spin": "singlet", "starts_relaxed": {"by the learned potential": 24, "by DFT, until clearly higher": 3}, "in_PBE0-D3(BJ)": {"bonds_to_the_centre": [{"ligand": "I", "count": 2, "distances_Å": {"Ga–I": 2.463}, "bond_order": 1.11, "relaxed_force_constant_N_per_m": 174, "ligand's_intrinsic_charge_e": -0.11}, {"ligand": "SH", "count": 1, "distances_Å": {"Ga–S": 2.177}, "bond_order": 1.09, "relaxed_force_constant_N_per_m": 225, "ligand's_intrinsic_charge_e": -0.14}], "angles_degrees": {"I–Ga–I": [120], "I–Ga–S": [119, 121]}, "centre's_charge_e": {"intrinsic": 0.37, "Bader": 1.15}, "dipole_moment_D": 0.79, "highest_filled_level_eV": -7.85, "orbital_gap_eV": 5.67, "zero_point_energy_kJ_per_mol": 29.0, "entropy_at_298_K_J_per_mol_K": 383, "strongest_harmonic_infrared_bands_[cm⁻¹,km/mol]": [[197, 4], [271, 10], [284, 59], [420, 48], [713, 6]], "atoms_Å": "Ga 0.000 0.000 0.000; I 0.213 -1.810 1.656; I -2.116 1.253 -0.215; S 1.712 0.471 -1.259; H 1.056 1.452 -1.901"}}, {"species": "HI", "name": "hydrogen iodide", "formula": "HI", "smiles": "I", "spin": "singlet"}], "run_times": ["search over shapes, conformers and spins, with the learned potential OrbMol-v2, 4 runs (2 to 5 atoms): 10 to 25 s each on 4 vCPUs (AMD EPYC).", "PBE0-D3(BJ) relaxations and vibrations, in our DFT code, 4 runs (2 to 5 atoms): 8 to 558 s each on 4 vCPUs (AMD EPYC).", "single points in four functionals, with PBE0's charges and bond orders, in our DFT code, 4 runs (2 to 5 atoms): 8 to 116 s each on 4 vCPUs (AMD EPYC).", "PBE0 single points without and with spin–orbit coupling, in our DFT code, 5 runs (2 to 7 atoms): 3 to 23 s each on 4 vCPUs (AMD EPYC).", "CCSD(T) in a triple-zeta basis, and MP2 in a quadruple-zeta one, in our DFT code, 3 runs (4 to 7 atoms): 24 to 119 s each on 16 vCPUs (AMD EPYC).", "CCSD(T) in a triple-zeta basis, and MP2 in a quadruple-zeta one, in our DFT code, 2 runs (2 to 3 atoms): 3 to 7 s each on 4 vCPUs (AMD EPYC).", "search for the saddle point, with the learned potential OrbMol-v2 (7 atoms): 57 s on 4 vCPUs (AMD EPYC).", "PBE0-D3(BJ) saddle search and vibrations, in our DFT code (7 atoms): 739 s on 8 vCPUs (AMD EPYC).", "single points in four functionals, with PBE0's charges and bond orders, in our DFT code (7 atoms): 119 s on 8 vCPUs (Intel Xeon)."]}